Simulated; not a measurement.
{"formula": "Zr3Cu2In3", "space_group": "P-62m", "property": "Bader charges", "method": {"name": "r²SCAN, with Bader's analysis of the density", "program": "our DFT code", "known_error": "In our tests on over 100 crystals, our DFT code's and VASP's mean charges of an element differed by 0.01 e in the median, and by about 0.3 e at most, in perchlorates, where our DFT code's match a calculation with all the electrons."}, "notes": ["A Bader charge is not an oxidation state: in a salt it's usually smaller, and in an alloy it also counts how the atoms share the space.", "Our own script averages the atoms' charges, and gives any maximum of the density on a bond between two like atoms of a non-metal or metalloid to those atoms.", "Electrons between the atoms, as in an electride, count as an atom's unless the density has a maximum there."], "structure": {"cell": {"a": 7.363, "c": 3.338}, "sites": [["Zr", "3f", 0.4125, 0, 0], ["Cu", "2d", "1/3", "2/3", 0.5], ["In", "3g", 0.7612, 0, 0.5]], "relaxed_in": "r²SCAN", "starting_structure": "a calculated one from the Alexandria database"}, "values": {"mean_charges_e": {"Zr": 1.28, "Cu": -1.08, "In": -0.56}, "mean_basin_volumes_Å3": {"Zr": 16.2, "Cu": 17.9, "In": 24.1}}, "ground_state": {"method": "r²SCAN", "program": "our DFT code", "energy_above_hull_meV_per_atom": 31, "magnetic_order": "none"}, "run_times": {"this_property": ["Our DFT code, r²SCAN single point with Bader charges (8 atoms, 735 k-points): 25 s on 4 vCPUs (AMD EPYC)."]}}